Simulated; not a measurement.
{"formula": "NdAgP4O12", "space_group": "P2_1/c", "property": "effective masses", "method": {"name": "r²SCAN without spin–orbit coupling or phonons, as the bare bands' conductivity masses, averaged over each edge's carriers at 300 K", "program": "Our DFT code and BoltzTraP2 26.3.1"}, "notes": ["A carrier's mass is the harmonic mean over directions.", "The distance to the next band is the least at one k-point, among the states within 0.1 eV of the edge.", "A density-of-states mass gives the effective density of states at 300 K, and can lie under the conductivity mass where a band isn't parabolic.", "Real 4f levels, which are left out, can lie within the gap, and then take the place of a band edge.", "Values are capped at 50 mₑ. A heavier mass is only rough, and the interpolation's noise can make it far too light.", "Coordinates of k are in the reciprocal axes of the conventional cell.", "The remaining notes are on the crystal's structure and ground state.", "Nd is calculated as trivalent, with its 4f electrons held in the core, so their moment and levels are left out. Its PAW file is pslibrary's, regenerated with an added f projector that was set by agreement with VASP.", "r²SCAN puts Cu's and Ag's filled d levels too high, so such a compound's gap is typically 0.8 to 1.5 eV too narrow, and can close."], "caution": "Some of these results are doubtful; see the notes after them.", "values": {"electron_mass_mₑ": 0.63, "electron_masses_by_direction_mₑ": {"along a": 0.6, "along b": 0.65, "normal to the ab plane": 0.65}, "electron_density_of_states_mass_mₑ": 0.62, "effective_density_of_conduction_states_at_300_K_per_cm3": 1.2e+19, "conduction_bottom_at": "Γ", "distance_to_the_next_conduction_band_eV": 0.46, "hole_mass_mₑ": "over 50", "hole_masses_by_direction_mₑ": {"along c": 33, "along b": "over 50", "normal to the bc plane": "over 50"}, "hole_density_of_states_mass_mₑ": 22, "effective_density_of_valence_states_at_300_K_per_cm3": 2.6e+21, "valence_top_at": "zone-boundary point k = (0, 0.5, 0)", "distance_to_the_next_valence_band_eV": 0.0}, "structure": {"cell": {"a": 7.275, "b": 13.174, "c": 12.279, "beta": 125.76}, "sites": [["Ag", "4e", 0.0658, 0.2254, 0.067], ["Nd", "4e", 0.4631, 0.2167, 0.9767], ["P", "4e", 0.0078, 0.5994, 0.2548], ["P", "4e", 0.1147, 0.6142, 0.7365], ["P", "4e", 0.3418, 0.6273, 0.1949], ["P", "4e", 0.4328, 0.0888, 0.6988], ["O", "4e", 0.0778, 0.514, 0.7931], ["O", "4e", 0.0967, 0.622, 0.1654], ["O", "4e", 0.0945, 0.1428, 0.8968], ["O", "4e", 0.1937, 0.6044, 0.4015], ["O", "4e", 0.1963, 0.1647, 0.2964], ["O", "4e", 0.2141, 0.6902, 0.8462], ["O", "4e", 0.2968, 0.5795, 0.7105], ["O", "4e", 0.3259, 0.7102, 0.1068], ["O", "4e", 0.3494, 0.1597, 0.584], ["O", "4e", 0.3549, 0.5225, 0.1344], ["O", "4e", 0.365, 0.1079, 0.7904], ["O", "4e", 0.4791, 0.1321, 0.1581]], "relaxed_in": "r²SCAN", "starting_structure": "a measured one from the Crystallography Open Database"}, "ground_state": {"method": "r²SCAN", "program": "our DFT code", "energy_above_hull_meV_per_atom": 0, "magnetic_order_without_4f_moments": "none"}, "notes_on_the_results": {"notes": ["The valence band comes within 0.02 eV of its top at Γ too.", "Holes, whose edge lies at the zone-boundary point k = (0, 0.5, 0): 32.9 mₑ along c, 59 along b and 260 normal to the bc plane, with a harmonic mean of 58. Their band comes within 0.02 eV of that edge at Γ, where the gap counts as direct. Their density-of-states mass, with all bands and valleys, is 22.3 mₑ. Two bands meet at the edge, to within 5 meV.", "A check of the slopes at some points suggests that the interpolation makes the holes about 9% too heavy."], "on_the_method": {"known_error": "We have no test on bands as narrow as its holes', whose masses depend strongly on the functional, and whose real carriers often hop as small polarons."}}, "run_times": {"this_property": ["Our DFT code, r²SCAN single point with band energies, 7 runs (72 atoms, 12 k-points): from 13 s (bands at 1 k-point) to 3.5 min (bands at 320 k-points) on 16 vCPUs (AMD EPYC), summing to 11 min.", "BoltzTraP2, band interpolation and Boltzmann transport (72 atoms, 14 bands, 368 irreducible k-points): 12 s on 4 vCPUs (AMD EPYC).", "Together these used 2.9 vCPU-hours."]}}